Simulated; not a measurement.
{"formula": "NaHgPaCl6", "space_group": "P-31c", "property": "Bader charges", "method": {"name": "r²SCAN+rVV10, with Bader's analysis of the density", "program": "our DFT code", "known_error": "In our tests on over 100 crystals, our DFT code's and VASP's mean charges of an element differed by 0.01 e in the median, and by about 0.3 e at most, in perchlorates, where our DFT code's match a calculation with all the electrons."}, "notes": ["A Bader charge is not an oxidation state: in a salt it's usually smaller, and in an alloy it also counts how the atoms share the space.", "Our own script averages the atoms' charges, and gives any maximum of the density on a bond between two like atoms of a non-metal or metalloid to those atoms.", "The values leave out spin–orbit coupling.", "The remaining notes are on the crystal's structure and ground state.", "Few compounds of Pa have been made, so a missing competing phase is likelier than usual.", "Where empty 5f levels set the gap, that in r²SCAN+rVV10 can be far narrower than a hybrid functional's, and we haven't tested it against measurement.", "With spin–orbit coupling a gap in r²SCAN+rVV10 is usually too narrow, so it needn't be nearer the real one than the gap without."], "caution": "The crystal's structure or ground state is in some doubt; see the notes after the results.", "structure": {"cell": {"a": 6.863, "c": 16.113}, "sites": [["Na", "2c", "1/3", "2/3", 0.25], ["Hg", "2b", 0, 0, 0], ["Pa", "2d", "2/3", "1/3", 0.25], ["Cl", "12i", 0.0238, 0.3662, 0.6588]], "relaxed_in": "r²SCAN+rVV10", "starting_structure": "a calculated one from the Alexandria database"}, "values": {"mean_charges_e": {"Na": 0.88, "Hg": 0.07, "Pa": 2.66, "Cl": -0.6}, "mean_basin_volumes_Å3": {"Na": 9.1, "Hg": 44.6, "Pa": 17.6, "Cl": 34.3}}, "ground_state": {"method": "r²SCAN+rVV10", "program": "our DFT code", "energy_above_hull_meV_per_atom": 90, "magnetic_order": "none"}, "notes_on_the_results": {"notes": ["The basins leave out 16% of the cell, where the density is under 0.001 electrons per bohr³.", "The remaining notes are on the crystal's structure and ground state.", "The crystal's strongest bonds, judged by their lengths, formed layers before its relaxation, and now form a three-dimensional network."]}, "run_times": {"this_property": ["Our DFT code, r²SCAN+rVV10 single point with Bader charges (18 atoms, 75 k-points): 32 s on 16 vCPUs (Intel Xeon)."]}}